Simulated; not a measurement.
{"formula": "Ca2PdCu4As3", "space_group": "P-4m2", "property": "electric field gradients and quadrupole couplings", "method": {"name": "r²SCAN", "program": "dft", "known_error": "In our tests on 74 crystals, 83 quadrupole couplings of various elements lay typically 10% from the measured ones, and within 25% four times in five, though small ones can be far off."}, "notes": ["The gradients are for atoms at rest. Vzz is the tensor's principal value of largest size. A coupling is the size of eQVzz/h, for the isotope's tabulated quadrupole moment Q (Stone, IAEA, INDC(NDS)-0833, 2021). A site's number counts its element's sites in the structure's order."], "caution": "Some of these results are doubtful; see the notes after them.", "structure": {"cell": {"a": 4.093, "c": 10.271}, "sites": [["Ca", "2g", 0, 0.5, 0.2518], ["Pd", "1a", 0, 0, 0], ["Cu", "1c", 0.5, 0.5, 0.5], ["Cu", "1d", 0, 0, 0.5], ["Cu", "2g", 0, 0.5, 0.8619], ["As", "1b", 0.5, 0.5, 0], ["As", "2g", 0, 0.5, 0.6354]], "relaxed_in": "r²SCAN", "starting_structure": "a calculated one from the Alexandria database"}, "values": {"sites": {"Ca": {"Vzz_1e21_V_per_m2": 0.66, "asymmetry": 0.55, "isotope": "43Ca", "quadrupole_coupling_size_MHz": 0.652, "highest_NQR_line_MHz": 0.135}, "Pd": {"Vzz_1e21_V_per_m2": null}, "Cu1": {"Vzz_1e21_V_per_m2": 0.06, "asymmetry": 0.0, "Vzz_axis": "along c", "isotope": "63Cu", "quadrupole_coupling_size_MHz": 0.307, "highest_NQR_line_MHz": 0.153}, "Cu2": {"Vzz_1e21_V_per_m2": 0.44, "asymmetry": 0.0, "Vzz_axis": "along c", "isotope": "63Cu", "quadrupole_coupling_size_MHz": 2.36, "highest_NQR_line_MHz": 1.18}, "Cu3": {"Vzz_1e21_V_per_m2": -2.89, "asymmetry": 0.66, "Vzz_axis": "along c (towards a neighbouring As)", "isotope": "63Cu", "quadrupole_coupling_size_MHz": 15.4, "highest_NQR_line_MHz": 8.22}, "As1": {"Vzz_1e21_V_per_m2": -11.8, "asymmetry": 0.0, "isotope": "75As", "quadrupole_coupling_size_MHz": 89.0, "highest_NQR_line_MHz": 44.5}, "As2": {"Vzz_1e21_V_per_m2": 1.41, "asymmetry": 0.12, "isotope": "75As", "quadrupole_coupling_size_MHz": 10.6, "highest_NQR_line_MHz": 5.3}}}, "ground_state": {"method": "r²SCAN", "program": "dft", "energy_above_hull_meV_per_atom": 63, "magnetic_order": "none"}, "notes_on_the_results": {"notes": ["In 10²¹ V/m², Vzz comes out as +7.48 (asymmetry 0.00) at Pd. That isn't given as a value, since it's what is left of large parts that cancel, on which our codes have disagreed.", "At Cu1, a coarser mesh of k-points changes the gradient by 12%.", "By Löwdin's projections, Cu1's d orbitals hold 9.75 electrons, and dxy + dx²−y² − (dxz + dyz)/2 − dz² is +0.02, with z along the axis of Vzz; Cu2's d orbitals hold 9.75 electrons, and dxy + dx²−y² − (dxz + dyz)/2 − dz² is +0.02, with z along the axis of Vzz; Cu3's d orbitals hold 9.74 electrons, and dxy + dx²−y² − (dxz + dyz)/2 − dz² is +0.03, with z along the axis of Vzz. These counts move charge from anions to cations, so they compare only between sites with like neighbours, and to about 0.03 electron. A positive imbalance makes Vzz more positive, but uneven p orbitals, which aren't counted, often outweigh it.", "At Ca, As1 and As2, a coarser mesh of k-points may change the gradient by up to a quarter, or by 0.04 × 10²¹ V/m² where it is small."]}, "run_times": {"this_property": ["r²SCAN single point with electric field gradients, 2 runs (10 atoms): 28 s (1,152 k-points) and 45 s (2,250 k-points) on 16 vCPUs (AMD EPYC).", "r²SCAN single point (10 atoms, 486 k-points): 35 s on 4 vCPUs (AMD EPYC).", "Together these used 22 vCPU-minutes."]}}